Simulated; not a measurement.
{"formula": "AgSbH2Cl8", "space_group": "C2/m", "property": "electric field gradients and quadrupole couplings", "method": {"name": "r²SCAN+rVV10", "program": "dft", "known_error": "In our tests on 74 crystals, 83 quadrupole couplings of various elements lay typically 10% from the measured ones, and within 25% four times in five, though small ones can be far off."}, "notes": ["The gradients are for atoms at rest. Vzz is the tensor's principal value of largest size. A coupling is the size of eQVzz/h, for the isotope's tabulated quadrupole moment Q (Stone, IAEA, INDC(NDS)-0833, 2021). A site's number counts its element's sites in the structure's order.", "Spin–orbit coupling is left out, which can move the gradients at and beside Sb. In our tests it moved some heavy elements' by next to nothing, and Bi's in Bi₂Se₃ by over half.", "Our tests had no ²H.", "The remaining notes are on the crystal's structure and ground state.", "r²SCAN+rVV10 puts Cu's and Ag's filled d levels too high, so such a compound's gap is typically 1 to 2 eV too narrow, and can close."], "structure": {"cell": {"a": 9.925, "b": 7.464, "c": 7.568, "beta": 91.3}, "sites": [["Ag", "2a", 0, 0, 0], ["Sb", "2c", 0, 0, 0.5], ["H", "4i", 0.2792, 0, 0.8172], ["Cl", "4i", 0.2395, 0, 0.5062], ["Cl", "4i", 0.285, 0, 0.9888], ["Cl", "8j", 0.0011, 0.2291, 0.7239]], "relaxed_in": "r²SCAN+rVV10", "starting_structure": "a calculated one from the Alexandria database"}, "values": {"sites": {"Ag": {"Vzz_1e21_V_per_m2": -1.97, "asymmetry": 0.28}, "Sb": {"Vzz_1e21_V_per_m2": -4.24, "asymmetry": 0.17, "isotope": "121Sb", "quadrupole_coupling_size_MHz": 55.7, "highest_NQR_line_MHz": 16.6}, "H": {"Vzz_1e21_V_per_m2": 2.28, "asymmetry": 0.03, "isotope": "2H", "quadrupole_coupling_size_MHz": 0.158, "highest_NQR_line_MHz": 0.119}, "Cl1": {"Vzz_1e21_V_per_m2": 25.6, "asymmetry": 0.19, "Vzz_axis": "along a (towards a neighbouring Sb)", "isotope": "35Cl", "quadrupole_coupling_size_MHz": 50.6, "highest_NQR_line_MHz": 25.4}, "Cl2": {"Vzz_1e21_V_per_m2": 28.9, "asymmetry": 0.25, "Vzz_axis": "along c (towards a neighbouring H)", "isotope": "35Cl", "quadrupole_coupling_size_MHz": 57.0, "highest_NQR_line_MHz": 28.8}, "Cl3": {"Vzz_1e21_V_per_m2": 22.6, "asymmetry": 0.35, "Vzz_axis": "towards a neighbouring Sb", "isotope": "35Cl", "quadrupole_coupling_size_MHz": 44.7, "highest_NQR_line_MHz": 22.8}}}, "ground_state": {"method": "r²SCAN+rVV10", "program": "dft", "energy_above_hull_meV_per_atom": 7, "magnetic_order": "none"}, "notes_on_the_results": {"notes": ["By Löwdin's projections, Cl1's p orbital along the axis of Vzz holds 1.50 electrons, and the two across it 1.94 each on average; Cl2's p orbital along the axis of Vzz holds 1.40 electrons, and the two across it 1.96 each on average; Cl3's p orbital along the axis of Vzz holds 1.53 electrons, and the two across it 1.93 each on average. These counts move charge from anions to cations, so they compare only between sites with like neighbours, and to about 0.03 electron. In our tests such counts followed large changes of a gradient, but not always those of about 10%.", "The remaining notes are on the crystal's structure and ground state.", "The crystal's relaxation began in space group P-1 with 12 atoms in the primitive cell, and ended within 0.03 Å of the higher symmetry of space group C2/m."]}, "run_times": {"this_property": ["r²SCAN+rVV10 single point with electric field gradients (12 atoms, 144 k-points): 21 s on 16 vCPUs (Intel Xeon).", "r²SCAN+rVV10 single point (12 atoms, 144 k-points): 18 s on 16 vCPUs (Intel Xeon).", "Together these used 10 vCPU-minutes."]}}